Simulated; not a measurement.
{"step": "SiCl2F* → SiClF* + Cl*", "face": "Ti₅Si₃(0001)", "about": "Part of a network of reactions for the thermal atomic layer deposition of Ti5Si3 on itself. The slab was cut from the crystal at rev-vdW-DF2's lattice (a = 7.444, c = 5.105 Å), and is 7.7 Å thick, with its lowest 53% of atoms held and Si and Ti outermost. In rev-vdW-DF2 it had the lowest surface energy of 13 endings of 3 low-index faces that aren't polar, each in its smallest cell, at chemical potentials midway between those of the film's equilibria with its two neighbouring solids. It's a magnet in rev-vdW-DF2, with up to 0.3 μB on an atom, and the learned potentials that proposed its structures take no spin. In rev-vdW-DF2's tests of this slab with Cl, CO and an adatom, a finer k-mesh than the energies' moved an energy of adsorption by up to 0.005 eV (0.2%), and more held layers by 0.08 eV (3.8%), where the percentages are of those energies' mean size. The moments lie in the slab's held underside, and the calculated crystal has none. They vary by a few μB a cell with the method and the k-mesh, at little cost in energy. r²SCAN+rVV10 would make the clean slab a stronger magnet, and 10 meV an atom lower than without spin, but that state isn't used.", "method": "Plane-wave PAW DFT in our DFT code. rev-vdW-DF2 made the structures and vibrations, from starts that learned potentials proposed, and r²SCAN+rVV10, optB88-vdW and RPBE are single points on those structures. optB88-vdW is close kin to rev-vdW-DF2, so their agreement shows little, and RPBE has no dispersion, so it binds large fragments too weakly. A star marks what is adsorbed. Each fragment is alone in its cell on a clean face, where a film that grows is crowded and rough. Energies are electronic, with no zero-point energy unless they say so. The slab is Ti54Si36, with its lowest 48 atoms held, in a cell of 1.44 nm² by 25 Å, with a dipole correction. Its k-mesh is 2×2 shifted for structures and 3×3 shifted for energies, which are extrapolated from a Gaussian smearing of 0.2 eV. Each energy had a search for lower electronic states. rev-vdW-DF2's also tested for a magnet, and the other methods have spin only where it found one. Wavenumbers are with the slab held still, so by the reduced mass the stretch of a bond to one of its atoms is too low, by up to about half where that atom is much the lighter. Reactants and products are each at their lowest found, and apart, from runs that aren't among those timed here. Atoms count as bonded within 1.22 times the sum of their covalent radii plus 0.1 Å, and hollows of different stacking aren't told apart.", "search": "The learned potential PET-MAD began 18 scans and 40 guesses with the bonds half made, and refined the lowest, which it also tried at 24 other places. Another learned potential climbed from 32 copies of the lowest tops. DFT tried 4 of the lowest paths, and a lower one may exist. Moves between sites and conformers are taken to be faster than the step. One calculator jumped between all these structures, which is the likely cause of any warning on its trajectory's energy.", "known_errors": ["Against 15 barriers of small molecules on Ru, Rh, Ir and NiAl, derived from measurements (three are those of functionals that match molecular beams, one of them RPBE), the mean absolute error was 0.41 eV (46% of the mean size) in rev-vdW-DF2, 0.50 (55%) in r²SCAN+rVV10, 0.35 (39%) in optB88-vdW and 0.16 (18%) in RPBE. On average rev-vdW-DF2 put the 7 from the gas 0.56 eV (77%) too low, the 5 splittings on the surface 0.29 eV (31%) too low and the 3 recombinations 0.28 eV (22%) too high. In rev-vdW-DF2, 29 differences between them of over 0.2 eV (0.87 on average) were 58% off, and 86% had the right sign. So rev-vdW-DF2 missed our pass mark (0.2 eV and 25%, with differences under 50% off and 85% right in sign). RPBE met it. Trends between faces are barely tested. No measured case had a halogen, a precursor or a large ligand, or was on Mo or a silicide.", "A random 162 steps were searched again on PET-MAD alone, about three times as hard and from another seed. In rev-vdW-DF2 its top was over 0.1 eV lower (about 14% of a typical barrier) in 24, and that much higher in 11. Only 10 of the lower ones were converged saddles that lead to the products, and those were at most 0.5 eV lower.", "As a test of the program alone, VASP made r²SCAN+rVV10 single points on the same structures for 1099 steps of smaller fragments without spin. Its barriers differed from our DFT code's by a mean 0.004 eV (0.6% of their mean size), and by at most 0.03."], "outcome": "The top is a saddle that was converged on DFT's forces, with a negative curvature along its mode. DFT relaxations from its two sides gave the structures before and after it. Those could stop at 0.05 eV/Å, so either may be a shelf and no true minimum.", "top_above_the_reactants_eV": {"r²SCAN+rVV10": 0.82, "optB88-vdW": 0.81, "RPBE": 0.75}, "reaction_energy_eV": {"rev-vdW-DF2": -1.41, "r²SCAN+rVV10": -1.38, "optB88-vdW": -1.39, "RPBE": -1.12, "range": "0.29 eV, 22% of their mean size (0.03 eV without RPBE)", "signs": "agree"}, "rates": {"about": "By transition-state theory, at kT/h over the highest in free energy of the top and the two sides, with no tunnelling, diffusion or count of equivalent paths. Where two fragments meet, a constant is per site, and is to be multiplied by both coverages. The adsorbate's atoms vibrate harmonically on a rigid slab, with imaginary modes and those under 50 cm⁻¹ raised to that, which understates the entropy of what is loosely bound.", "°C": [200, 300, 400], "forward": {"rev-vdW-DF2_zero_point_change_to_the_top_eV": -0.02, "rev-vdW-DF2_prefactor_over_the_top_at_300_°C_per_s": "3.5e+12", "log10_rate_constant_per_s": {"rev-vdW-DF2": [4.8, 6.2, 7.1], "r²SCAN+rVV10": [4.0, 5.5, 6.6], "optB88-vdW": [4.1, 5.6, 6.7], "RPBE": [4.8, 6.1, 7.1], "range": [0.8, 0.7, 0.5], "range_without_RPBE": [0.8, 0.7, 0.5]}}, "backward": {"rev-vdW-DF2_zero_point_change_to_the_top_eV": -0.01, "rev-vdW-DF2_prefactor_over_the_top_at_300_°C_per_s": "1.6e+13", "log10_rate_constant_per_s": {"rev-vdW-DF2": [-9.6, -5.6, -2.8], "r²SCAN+rVV10": [-10.1, -6.0, -3.2], "optB88-vdW": [-10.1, -6.0, -3.1], "RPBE": [-6.6, -3.1, -0.7], "range": [3.5, 2.9, 2.5], "range_without_RPBE": [0.5, 0.4, 0.4]}}}, "in_rev-vdW-DF2": {"apart": {"SiCl2F*": "Si to 3 Ti; Cl to 1 Ti (×2)", "Cl*": "Cl to 3 Ti", "SiClF*": "F to 1 Ti; Si to 3 Ti; Cl to 1 Ti"}, "along_the_path": {"before": {"eV_against_the_top_on_the_structures_mesh": -0.04, "parting_Si2–Cl4_Å": 2.31, "bonded": "Si to 3 Si and 3 Ti; Cl to 1 Ti (×2)"}, "top": {"eV_against_the_top_on_the_structures_mesh": 0.0, "parting_Si2–Cl4_Å": 2.86, "bonded": "Si to 3 Si and 3 Ti; Cl to 1 Ti (×2)"}, "after": {"eV_against_the_top_on_the_structures_mesh": -1.06, "parting_Si2–Cl4_Å": 4.35, "bonded": "Si to 2 Si and 2 Ti; Cl to 1 Ti; Cl to 3 Ti"}}, "at_the_top": {"bonds_to_the_slab_Å": {"Si2–Ti(s)": [2.4, 2.94, 3.12], "Si2–Si(s)": [2.59, 2.78, 2.87], "Cl3–Ti(s)": [2.54], "Cl4–Ti(s)": [2.3]}, "own_bonds_Å": {"F1–Si2": 1.62, "Si2–Cl3": 2.24}, "bader_charge_e": -1.02, "bader_charges_e": {"F1": -0.86, "Si2": 1.14, "Cl3": -0.7, "Cl4": -0.6}, "work_function_eV": {"clean": 4.54, "with_it": 4.87}, "d_band_centre_of_the_bonded_atoms_when_clean_eV": 1.04, "moment_of_the_cell_μB": {"clean": 2.07, "with_it": 0.78}, "largest_move_of_a_slab_atom_Å": 0.32, "wavenumbers_cm-1": "21i 70 83 98 116 169 184 208 257 286 359 800", "structure_Å": "F1 0.00 0.00 2.47; Si2 0.66 -0.83 1.25; Cl3 0.76 -2.76 2.38; Cl4 3.12 0.05 2.39; Ti(s) 0.73 -0.65 -1.15; Ti(s) 3.35 0.26 0.11; Ti(s) 0.25 -3.47 -0.01; Si(s) -1.46 -1.53 -0.08; Si(s) 1.05 1.67 -0.10; Si(s) 2.58 -2.17 -0.26"}}, "doubts": ["Some of these results are doubtful; see the notes after them."], "notes_on_the_results": {"doubts": ["SiCl2F* has no spin in r²SCAN+rVV10, which would make the slab a stronger magnet. Its energy includes rev-vdW-DF2's change with spin less the clean slab's, of -0.01 eV.", "SiCl2F* had the program's warning on its electronic state: unconfirmed state.", "Cl* has no spin in r²SCAN+rVV10, which would make the slab a stronger magnet. Its energy includes rev-vdW-DF2's change with spin less the clean slab's, of -0.03 eV.", "Cl* had the program's warning on its electronic state: unconfirmed state.", "SiClF* has no spin in r²SCAN+rVV10, which would make the slab a stronger magnet. Its energy includes rev-vdW-DF2's change with spin less the clean slab's, of -0.01 eV.", "SiClF* had the program's warning on its electronic state: unconfirmed state.", "The top has no spin in r²SCAN+rVV10, which would make the slab a stronger magnet. Its energy includes rev-vdW-DF2's change with spin less the clean slab's, of -0.02 eV.", "The top had the program's warning on its electronic state: changed order, unconfirmed state."]}, "run_times": ["a search for a fragment's poses with the learned potential PET-MAD (94 atoms): 454 s on 16 vCPUs (AMD EPYC).", "a search for a step's saddles with the learned potential PET-MAD (94 atoms): 776 s on 16 vCPUs (Intel Xeon).", "rev-vdW-DF2 search for a saddle and its ends in our DFT code, with the learned potential PET-MAD choosing the steps, 4 runs (94 atoms): 3,400 to 5,852 s each on 16 vCPUs (AMD EPYC, Intel Xeon).", "rev-vdW-DF2 relaxation of a slab in our DFT code (90 atoms): 360 s on 16 vCPUs (AMD EPYC).", "rev-vdW-DF2 single point on a slab in our DFT code, with a search for lower electronic states, 5 runs (90 to 94 atoms): 38 to 9,352 s each on 16 vCPUs (AMD EPYC, Intel Xeon).", "r²SCAN+rVV10 single point on a slab in our DFT code, with a search for lower electronic states, 2 runs (90 to 94 atoms): 213 to 334 s each on 16 vCPUs (AMD EPYC, Intel Xeon).", "optB88-vdW single point on a slab in our DFT code, with a search for lower electronic states, 2 runs (90 to 94 atoms): 889 to 1,562 s each on 16 vCPUs (AMD EPYC).", "RPBE single point on a slab in our DFT code, with a search for lower electronic states, 2 runs (90 to 94 atoms): 1,175 to 1,215 s each on 16 vCPUs (AMD EPYC).", "searches for saddles and their ends with a learned potential, and not DFT (94 atoms): 19 s on one shared H100.", "rev-vdW-DF2 force constants of an adsorbate by finite differences in our DFT code (94 atoms): 828 s on 16 vCPUs (AMD EPYC)."]}